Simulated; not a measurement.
{"formula": "Ta4VMo", "space_group": "P4/mmm", "property": "plasma frequency and Fermi velocity", "method": {"name": "r²SCAN", "program": "The DFT code and BoltzTraP2 26.3.1", "known_error": "In our tests on 28 metals, its plasma frequencies missed the measured ones by 13% in the median and were mostly too high, most of all in the magnets Fe and FeSn, at 1.7 and 2.6 times the measured."}, "notes": ["BoltzTraP2 interpolated the bands from 252 irreducible k-points. The sums over the Fermi surface are at 300 K, without spin–orbit coupling. The plasma frequency is Drude's, unscreened. All electrons are taken to have one mean free path λ, which isn't calculated. Correlations that make electrons heavier are left out.", "These are the figures of the magnetic order that is given, and can change much with that order.", "The remaining notes are on the crystal's structure and ground state.", "r²SCAN can give a metal moments that are too large, or that the real one lacks, and can choose the wrong order."], "values": {"plasma_frequency_eV": 5.0, "rms_fermi_velocity_1e5_m_per_s": 3.91, "resistivity_times_mean_free_path_1e-16_ohm_m2": 8.44, "lowest_plasma_frequency_eV": 3.43, "highest_plasma_frequency_eV": 5.62, "resistivity_times_mean_free_path_along_best_axis_1e-16_ohm_m2": 6.74, "resistivity_times_mean_free_path_along_worst_axis_1e-16_ohm_m2": 17.0}, "structure": {"cell": {"a": 3.238, "c": 9.7}, "sites": [["Ta", "2g", 0, 0, 0.3377], ["Ta", "2h", 0.5, 0.5, 0.1568], ["V", "1a", 0, 0, 0], ["Mo", "1d", 0.5, 0.5, 0.5]], "relaxed_in": "r²SCAN", "starting_structure": "a calculated one from the Alexandria database"}, "ground_state": {"method": "r²SCAN", "program": "dft", "energy_above_hull_meV_per_atom": 41, "magnetic_order": "antiferromagnetic"}, "notes_on_the_results": {"notes": ["The plasma frequency is 5.62 eV in the ab plane and 3.43 along c, with a root mean square of 5.00. On their own k-mesh, these sums have 1.06 states per eV and atom at the Fermi level.", "The resistivity times λ is 6.74 × 10⁻¹⁶ Ω m² in the ab plane and 17.0 along c, with a harmonic mean of 8.44."]}, "run_times": {"this_property": ["r²SCAN single point with band energies, 5 runs (12 atoms, 432 k-points, spin-polarised): from 20 s (bands at 50 k-points) to 47 s (bands at 320 k-points) on 16 vCPUs (AMD EPYC), summing to 2.8 min.", "BoltzTraP2, band interpolation and Boltzmann transport, 3 runs (12 atoms, 26 bands): from 11 s (252 irreducible k-points) to 12 s (108 irreducible k-points) on 4 vCPUs (AMD EPYC), summing to 35 s.", "Together these used 47 vCPU-minutes."]}}